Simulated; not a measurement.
{"formula": "Ba2IrPdGa6", "space_group": "R-3m", "property": "plasma frequency and Fermi velocity", "method": {"name": "r²SCAN", "program": "The DFT code and BoltzTraP2 26.3.1", "known_error": "In our tests on 28 metals, its plasma frequencies missed the measured ones by 13% in the median and were mostly too high, most of all in the magnets Fe and FeSn, at 1.7 and 2.6 times the measured."}, "notes": ["BoltzTraP2 interpolated the bands from 781 irreducible k-points. The sums over the Fermi surface are at 300 K, without spin–orbit coupling. The plasma frequency is Drude's, unscreened. All electrons are taken to have one mean free path λ, which isn't calculated. Correlations that make electrons heavier are left out."], "values": {"plasma_frequency_eV": 2.56, "rms_fermi_velocity_1e5_m_per_s": 3.44, "resistivity_times_mean_free_path_1e-16_ohm_m2": 28.1, "lowest_plasma_frequency_eV": 2.49, "highest_plasma_frequency_eV": 2.59, "resistivity_times_mean_free_path_along_best_axis_1e-16_ohm_m2": 27.1, "resistivity_times_mean_free_path_along_worst_axis_1e-16_ohm_m2": 28.6}, "structure": {"cell": {"a": 6.605, "c": 17.768}, "sites": [["Ba", "6c", 0, 0, 0.207], ["Ir", "3a", 0, 0, 0], ["Pd", "3b", 0, 0, 0.5], ["Ga", "18h", 0.1346, 0.8654, 0.6145]], "relaxed_in": "r²SCAN", "starting_structure": "a calculated one from the Alexandria database"}, "ground_state": {"method": "r²SCAN", "program": "dft", "energy_above_hull_meV_per_atom": 32, "magnetic_order": "none"}, "notes_on_the_results": {"notes": ["The plasma frequency is 2.59 eV in the ab plane and 2.49 along c, with a root mean square of 2.56. On their own k-mesh, these sums have 0.47 states per eV and atom at the Fermi level.", "The resistivity times λ is 28.6 × 10⁻¹⁶ Ω m² in the ab plane and 27.1 along c, with a harmonic mean of 28.1."]}, "run_times": {"this_property": ["r²SCAN single point with band energies (10 atoms, 6×6×6 k-mesh, bands at 44 k-points): 16 s on 4 vCPUs (AMD EPYC).", "r²SCAN single point with band energies, 6 runs (10 atoms, 6×6×6 k-mesh): from 11 s (bands at 111 k-points) to 24 s (bands at 320 k-points) on 16 vCPUs, summing to 98 s.", "BoltzTraP2, band interpolation and Boltzmann transport, 4 runs (10 atoms, 4 bands): from 3 s (44 irreducible k-points) to 8 s (781 irreducible k-points) on 4 vCPUs (AMD EPYC), summing to 17 s.", "Together these used 28 vCPU-minutes."]}}